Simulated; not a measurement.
{"formula": "YAg3Al2", "space_group": "Cmcm", "property": "optical response and colour of a metal", "method": {"name": "r²SCAN", "program": "dft", "known_error": "In our tests on 21 metals, its reflectance near 633 nm missed the measured one by 4 percentage points in the median, but by 19 to 28 in copper, TiN and AuAl₂, and in an earlier test by 38 in VN."}, "notes": ["The spectrum is that of independent particles, without local fields or spin–orbit coupling. The free electrons' damping isn't calculated, but taken as 0.1 eV. The transitions between bands are smeared by 0.1 eV, and their lifetimes, which would smooth peaks and dips, are left out.", "A reflectance is a flat surface's at normal incidence, and the colour is that of its mirror reflection in daylight. They and ε are means over polarisations. The film is free-standing and has that mean ε, and the sunlight is AM1.5G. The sphere is far smaller than the wavelength, and a value for a range is a mean over photon energy.", "r²SCAN puts the filled d bands of Ag too high, so any transitions from them begin too low, in a true metal by some tenths of an eV.", "The lowest plasmon is taken as the first energy at which ε₁ rises through zero with an ε₂ under 2, or under 5 if that zero is sharp. The strongest peak of energy loss can lie far higher. Over 8 eV ε₁ often grazes zero, so the plasmon can be many eV wide, and another zero could have counted. Its energy hasn't been tested against measurement."], "caution": "The crystal's structure or ground state is in some doubt; see the notes after the results.", "values": {"unscreened_plasma_energy_of_free_electrons_eV": 4.2, "least_unscreened_plasma_energy_over_polarisations_eV": 3.95, "polarisation_of_plasmon_and_onset": "none, as they are those of the mean ε", "lowest_plasmon_eV": 11.49, "interband_onset_eV": null, "reflectance_percent": {"450 nm": 53, "550 nm": 56, "633 nm": 57, "650 nm": 58}, "permittivity_at_633_nm": {"ε1": -3.9, "ε2": 17}, "interband_ε2": {"0.5 eV": 71, "0.75 eV": 48, "1 eV": 36, "1.25 eV": 27, "1.5 eV": 25, "2 eV": 17, "3 eV": 13, "5 eV": 6.2}, "plasmonic_quality_−ε1/ε2_at_633_nm": 0.23, "colour_CIELAB": {"L*": 79, "a*": 0, "b*": 2, "C*": 2}, "sunlight_absorbed_by_an_opaque_piece_percent": 38, "daylight_through_a_10_nm_film_percent": 26, "width_of_hyperbolic_range_eV": 0.0, "absorption_of_a_small_sphere_in_water_um2_per_um3": {"400 to 700 nm": 18, "700 to 1350 nm": 5.3}, "mean_interband_ε2_from_800_to_2500_nm": 38}, "structure": {"cell": {"a": 9.877, "b": 8.474, "c": 5.55}, "sites": [["Y", "4c", 0, 0.1528, 0.25], ["Ag", "4c", 0, 0.5152, 0.25], ["Ag", "8g", 0.1623, 0.779, 0.25], ["Al", "8e", 0.2727, 0, 0]], "relaxed_in": "r²SCAN", "starting_structure": "a guess, made by putting other elements into a known structure and scaling its cell"}, "ground_state": {"method": "r²SCAN", "program": "dft", "energy_above_hull_meV_per_atom": 105, "magnetic_order": "none"}, "notes_on_the_results": {"notes": ["The free electrons' plasma energy is 4.20 eV (4.4 along a, 4.3 along b and 4.0 along c). With the transitions between bands, the lowest plasmon lies at 11.49 eV, where the mean ε₁ rises through zero and ε₂, with the free electrons' part, is 1.2.", "The mean ε₂ of the transitions between bands is already over 1 at 0.3 eV, the lowest energy that is looked at, so no onset is given. A clear window, in which it stays under 1 just above the plasmon, is looked for only where the plasmon lies under 5 eV.", "At 633 nm, depending on the polarisation, it reflects 55% along a, 59% along b and 56% along c, a contrast of 4 points.", "The absorption of a small sphere of it in water has no strong, clear peak between 0.5 and 5 eV, but rises to 85 μm² per μm³ by 5 eV. The sphere's plasmon needs ε₁ near −3.5 and a small ε₂.", "The remaining notes are on the crystal's structure and ground state.", "Another structure of this formula, one built by analogy with a form of CeAg₃Al₂, in space group Cmmm, lies 89 meV per atom below the crystal."]}, "run_times": {"this_property": ["r²SCAN single point with independent-particle optics (12 atoms, 250 k-points, 154 bands, k·p interpolation between the k-points): 2.1 min on 4 vCPUs (Intel Xeon)."]}}